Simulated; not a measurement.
{"formula": "AgInGeSe4", "space_group": "I-4", "property": "large polarons", "method": {"name": "r²SCAN+rVV10, by Fröhlich's model and Feynman's solution of it, from the band masses, the Born charges and the vibrations at Γ, with the response to a field in r²SCAN", "program": "dft", "known_error": "In our tests on six simple semiconductors and halides, the electrons' coupling lay within 20% of the value that follows from measurements in five (listed by Devreese, arXiv:cond-mat/0004497) and was half of it in CuCl (whose measured phonon we took from memory), and holes, edges of d or f bands and compounds of Pb, Bi or Po weren't tested."}, "notes": ["Spin–orbit coupling is left out. Where an edge is made of the levels of In or Se, other than s levels, it can change that carrier's mass severalfold, and the other values change with the mass.", "Masses are in electron masses, at the polar phonons' energy from each band edge, and α is the Fröhlich coupling. The model leaves out short-range forces, which can trap a carrier whatever its α.", "Here k is in the reciprocal vectors of the cell that is given.", "The remaining notes are on the crystal's structure and ground state.", "r²SCAN+rVV10 puts Cu's and Ag's filled d levels too high, so such a compound's gap is typically 0.6 to 1.1 eV too narrow, and can close."], "caution": "Some of these results are doubtful; see the notes after them.", "structure": {"cell": {"a": 6.02, "c": 10.547}, "sites": [["Ag", "2a", 0, 0, 0], ["In", "2b", 0, 0, 0.5], ["Ge", "2c", 0, 0.5, 0.25], ["Se", "8g", 0.2435, 0.2524, 0.356]], "relaxed_in": "r²SCAN+rVV10", "starting_structure": "a calculated one from the Alexandria database"}, "values": {"electron_frohlich_coupling": 0.487, "electron_polaron_binding_meV": 9.9, "electron_polaron_mass_m_e": 0.2, "hole_frohlich_coupling": 0.899, "hole_polaron_binding_meV": 18, "hole_polaron_mass_m_e": 0.85, "mean_longitudinal_polar_phonon_meV": 20}, "ground_state": {"method": "r²SCAN+rVV10", "program": "dft", "energy_above_hull_meV_per_atom": 19, "magnetic_order": "none"}, "notes_on_the_results": {"notes": ["ε∞ is 7.09 and ε₀ is 10.0, and 1/ε∞ − 1/ε₀, as a mean over directions, is 0.0413. The longitudinal polar modes that screen most lie between 6 and 36 meV. One mean stands for them only roughly.", "Electrons, at Γ: the conductivity mass is 0.18, and α uses ⟨√m⟩² = 0.19. Summed over the polar modes, α is 0.49, and with a mean phonon of 20 meV the length √(ħ/2mω) is 32.0 Å. The polaron is bound by 9.9 meV, and its mass is 0.20.", "Holes, at Γ: the conductivity mass is 0.72, and α uses ⟨√m⟩² = 0.63, over 2 bands. Summed over the polar modes, α is 0.90, and with a mean phonon of 20 meV the length √(ħ/2mω) is 17.4 Å. The polaron is bound by 18.2 meV, and its mass is 0.85. By direction and band, the masses run from about 0.15 to 2.0 or more, so one mass stands for them only roughly. Another valley at a point near k = (0.5, 0.44, 0), 0.05 eV further from the gap, is left out.", "With so narrow a calculated gap, ε∞ and a light band's mass can be far off, and the polarons' values with them.", "The remaining notes are on the crystal's structure and ground state.", "The crystal lies 19 meV per atom above another structure of this formula, one from the Materials Project in space group I-4 too but with its atoms arranged differently."]}, "run_times": {"this_property": ["r²SCAN+rVV10 finite-difference Γ-point phonons with their ground state (7 atoms, 5×5×5 k-mesh): 45 s on 16 vCPUs (AMD EPYC).", "r²SCAN DFPT permittivity and Born charges with their ground state (7 atoms, 5×5×5 k-mesh, further k-points of its own for the field's response): 23 s on 16 vCPUs (AMD EPYC).", "r²SCAN+rVV10 single point with band energies, 4 runs (7 atoms, 4×4×4 k-mesh): from 21 s (bands at 23 k-points) to 32 s (bands at 49 k-points) on 4 vCPUs (Intel Xeon), summing to 1.7 min.", "Together these used 25 vCPU-minutes."]}}